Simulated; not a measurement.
{"material": "Y(0001) on TiSi-ended Ti₅Si₃(10−11) (Mn₅Si₃ structure)", "family": "metal films on silicides and a germanide", "design": {"metal": "Y(0001)", "substrate": "Ti5Si3(10-11):TiSi"}, "interface": "Y(0001) on TiSi-ended Ti₅Si₃(10−11) (Mn₅Si₃ structure)", "metal_structure": "hcp", "model": "A clean film on a clean face, at 0 K. It is strained to a common cell with at least six of its atoms to a layer, and never to a smaller one or a multiple of that, even where the two lattices match, so it usually meets the face at many different sites. The work of adhesion is the work to part them, or twice the metal's surface energy if that is less. The contact angle follows from it by the Young–Dupré equation.", "method": "r²SCAN+rVV10 with PAW at 450 eV, in the DFT code. The learned potential PET-MAD searched for the face's reconstruction and the film's placing, and DFT relaxed the lowest that it found, with the ceramic's lower half held and the film's outer layers rigid. There is no dipole correction. Each material's crystal and surface energy, and an insulator's band edges, were calculated once beforehand, and aren't among this design's timed runs.", "check_against_measurements": {"summary": "No measurement of wetting was found for these crystals, so the values are unchecked. On insulating oxides and halides, the same method's changes were 0.73 J/m² off, against 0.84 for predicting none.", "properties": {}}, "warnings": ["This face's ending names its highest atoms, or an ionic crystal's highest cation, which needn't make up its whole outer plane.", "To fit the cell, the film is strained by over 7% in one direction, far more than a thick film would hold. The work to part is that strained film's, while the metal's surface energy, which sets the contact angle and caps the work of adhesion, is the unstrained one."], "caution": "Some of these results are doubtful; see the notes after them.", "work_of_adhesion_J_per_m2": 2.42, "work_to_part_J_per_m2": 2.97, "work_to_part_before_sides_relax_J_per_m2": 3.39, "work_to_part_by_PET_MAD_J_per_m2": 2.63, "given_back_as_sides_relax_J_per_m2": {"film": 0.31, "ceramic": 0.11}, "contact_angle_degrees": 0, "metal_surface_energy_J_per_m2": 1.21, "ceramic_surface_energy_mean_of_both_faces_J_per_m2": 2.6, "first_layer_above_highest_ceramic_atom_angstrom": 1.81, "first_layer_to_nearest_ceramic_atom": {"Y–Ti": {"least_angstrom": 2.85, "mean_angstrom": 3.1, "film_atoms": 10, "film_atoms_near_the_least": 6, "near_means_within_angstrom": 0.35}, "Y–Si": {"least_angstrom": 2.75, "mean_angstrom": 2.89, "film_atoms": 10, "film_atoms_near_the_least": 10, "near_means_within_angstrom": 0.35}}, "in_the_top_angstrom_of_a_cell_of_the_bare_face": "3 Ti and 3 Si", "area_angstrom2": 122.1, "film_principal_strains": [0.0851, -0.0338], "angle_as_laid_between_film_shortest_in_plane_bond_and_face_shortest_repeat_degrees": 0.0, "k_mesh": [4, 2, 1], "crystals": ["Ti₅Si₃ is indexed in P63/mcm, with a = 7.432 Å, c = 5.100 Å, as DFT relaxed it. It started from the Crystallography Open Database's entry 1541130, which PET-MAD relaxed first."], "structure_relaxed_by_PET_MAD": {"cell_angstrom": [[3.064, 6.771, 0.0], [-14.963, 6.771, 0.0], [0.0, 0.0, 32.557]], "elements": ["Ti", "Ti", "Ti", "Ti", "Si", "Si", "Ti", "Ti", "Ti", "Ti", "Si", "Si", "Ti", "Ti", "Si", "Si", "Ti", "Ti", "Ti", "Ti", "Si", "Si", "Ti", "Ti", "Ti", "Ti", "Si", "Si", "Ti", "Ti", "Si", "Si", "Ti", "Ti", "Ti", "Ti", "Si", "Si", "Ti", "Ti", "Ti", "Ti", "Si", "Si", "Ti", "Ti", "Si", "Si", "Ti", "Ti", "Ti", "Ti", "Si", "Si", "Ti", "Ti", "Ti", "Ti", "Si", "Si", "Ti", "Ti", "Si", "Si", "Ti", "Ti", "Ti", "Ti", "Si", "Si", "Ti", "Ti", "Ti", "Ti", "Si", "Si", "Ti", "Ti", "Si", "Si", "Ti", "Ti", "Ti", "Ti", "Si", "Si", "Ti", "Ti", "Ti", "Ti", "Si", "Si", "Ti", "Ti", "Si", "Si", "Y", "Y", "Y", "Y", "Y", "Y", "Y", "Y", "Y", "Y", "Y", "Y", "Y", "Y", "Y", "Y", "Y", "Y", "Y", "Y", "Y", "Y", "Y", "Y", "Y", "Y", "Y", "Y", "Y", "Y", "Y", "Y", "Y", "Y", "Y", "Y", "Y", "Y", "Y", "Y"], "positions_angstrom": [[-3.651, 2.605, 5.5], [-9.601, 9.376, 5.5], [1.181, 2.77, 5.7], [-4.768, 9.541, 5.7], [-0.786, 6.891, 5.846], [-9.8, 6.891, 5.846], [1.796, 7.247, 5.846], [-7.218, 7.247, 5.846], [-5.739, 4.661, 6.399], [-11.688, 11.432, 6.399], [-4.654, 7.025, 6.165], [-13.667, 7.025, 6.165], [-2.682, 5.23, 6.44], [-8.632, 12.001, 6.44], [-1.295, 3.04, 6.533], [-7.244, 9.811, 6.533], [-2.668, 8.343, 7.215], [-11.682, 8.343, 7.215], [0.328, 4.964, 7.283], [-8.686, 4.964, 7.283], [-4.104, 3.46, 7.873], [-10.054, 10.23, 7.873], [-2.686, 1.252, 7.895], [-8.636, 8.023, 7.895], [0.307, 1.906, 8.243], [-5.643, 8.677, 8.243], [2.285, 6.273, 8.226], [-6.728, 6.273, 8.226], [-4.134, 5.951, 8.548], [-13.148, 5.951, 8.548], [-1.558, 6.375, 8.6], [-10.572, 6.375, 8.6], [-6.443, 3.924, 9.23], [-12.392, 10.694, 9.23], [-1.888, 3.914, 9.218], [-7.838, 10.685, 9.218], [-3.666, 8.21, 9.786], [-12.68, 8.21, 9.786], [-1.084, 8.627, 9.914], [-10.098, 8.627, 9.914], [0.384, 5.937, 10.229], [-8.629, 5.937, 10.229], [-1.565, 1.589, 10.231], [-7.514, 8.36, 10.231], [-5.594, 6.61, 10.554], [-14.608, 6.61, 10.554], [-4.212, 4.385, 10.652], [-10.162, 11.156, 10.652], [0.383, 2.917, 11.234], [-5.585, 9.678, 11.254], [-2.56, 6.25, 11.229], [-11.586, 6.25, 11.229], [2.022, 4.793, 11.825], [-7.025, 4.782, 11.868], [-2.563, 9.33, 11.88], [-11.57, 9.325, 11.888], [-2.543, 3.234, 12.206], [-8.508, 9.979, 12.231], [-0.627, 7.588, 12.243], [-9.659, 7.555, 12.271], [-1.091, 0.548, 12.571], [-7.052, 7.292, 12.587], [-4.444, 7.71, 12.63], [-13.473, 7.731, 12.671], [-0.297, 5.292, 13.311], [-9.369, 5.235, 13.364], [-4.778, 5.259, 13.204], [-10.709, 12.014, 13.221], [-0.617, 2.822, 13.856], [-6.603, 9.522, 13.918], [-3.996, 9.922, 13.974], [-12.998, 10.014, 13.942], [-2.526, 7.317, 14.318], [-11.587, 7.266, 14.344], [-4.431, 2.948, 14.139], [-10.392, 9.652, 14.18], [0.508, 7.976, 14.548], [-8.582, 7.808, 14.626], [1.922, 5.77, 14.667], [-7.09, 5.641, 14.637], [-2.534, 4.323, 15.129], [-8.485, 10.949, 15.222], [-5.404, 7.506, 15.13], [-14.446, 7.644, 15.263], [-0.834, 6.202, 15.863], [-10.051, 6.086, 16.046], [0.492, 4.015, 15.987], [-8.518, 3.913, 16.114], [-5.274, 4.617, 16.098], [-11.298, 11.388, 16.027], [-3.533, 8.904, 16.361], [-12.533, 9.067, 16.355], [-4.007, 2.087, 16.506], [-9.955, 8.83, 16.61], [-1.404, 2.359, 16.514], [-7.282, 8.841, 16.505], [-17.116, 13.77, 18.311], [-11.287, 10.278, 18.835], [-13.469, 13.314, 17.778], [-14.807, 17.324, 18.582], [-5.376, 7.478, 18.374], [-7.611, 10.625, 18.563], [-9.335, 13.434, 17.871], [-14.51, 9.419, 18.672], [-3.409, 10.523, 18.776], [-8.584, 6.795, 18.372], [-15.042, 12.241, 21.17], [-9.227, 9.08, 21.351], [-11.417, 12.622, 21.267], [-13.489, 15.692, 21.459], [-18.696, 12.532, 21.315], [-5.657, 9.22, 21.399], [-7.837, 12.599, 21.37], [-12.904, 9.086, 21.588], [-17.002, 15.767, 21.406], [-7.262, 5.856, 21.461], [-16.769, 13.732, 24.215], [-11.09, 10.347, 24.215], [-13.164, 13.732, 24.215], [-15.237, 17.117, 24.215], [-5.411, 6.961, 24.215], [-7.485, 10.347, 24.215], [-9.558, 13.732, 24.215], [-14.696, 10.347, 24.215], [-3.879, 10.347, 24.215], [-9.016, 6.961, 24.215], [-14.876, 12.604, 27.057], [-9.197, 9.218, 27.057], [-11.271, 12.604, 27.057], [-13.344, 15.989, 27.057], [-18.481, 12.604, 27.057], [-5.592, 9.218, 27.057], [-7.665, 12.604, 27.057], [-12.802, 9.218, 27.057], [-16.95, 15.989, 27.057], [-7.124, 5.833, 27.057]]}, "structure_relaxed_by_DFT": {"cell_angstrom": [[3.064, 6.771, 0.0], [-14.963, 6.771, 0.0], [0.0, 0.0, 32.557]], "elements": ["Ti", "Ti", "Ti", "Ti", "Si", "Si", "Ti", "Ti", "Ti", "Ti", "Si", "Si", "Ti", "Ti", "Si", "Si", "Ti", "Ti", "Ti", "Ti", "Si", "Si", "Ti", "Ti", "Ti", "Ti", "Si", "Si", "Ti", "Ti", "Si", "Si", "Ti", "Ti", "Ti", "Ti", "Si", "Si", "Ti", "Ti", "Ti", "Ti", "Si", "Si", "Ti", "Ti", "Si", "Si", "Ti", "Ti", "Ti", "Ti", "Si", "Si", "Ti", "Ti", "Ti", "Ti", "Si", "Si", "Ti", "Ti", "Si", "Si", "Ti", "Ti", "Ti", "Ti", "Si", "Si", "Ti", "Ti", "Ti", "Ti", "Si", "Si", "Ti", "Ti", "Si", "Si", "Ti", "Ti", "Ti", "Ti", "Si", "Si", "Ti", "Ti", "Ti", "Ti", "Si", "Si", "Ti", "Ti", "Si", "Si", "Y", "Y", "Y", "Y", "Y", "Y", "Y", "Y", "Y", "Y", "Y", "Y", "Y", "Y", "Y", "Y", "Y", "Y", "Y", "Y", "Y", "Y", "Y", "Y", "Y", "Y", "Y", "Y", "Y", "Y", "Y", "Y", "Y", "Y", "Y", "Y", "Y", "Y", "Y", "Y"], "positions_angstrom": [[-3.651, 2.605, 5.5], [-9.601, 9.376, 5.5], [1.181, 2.77, 5.7], [-4.768, 9.541, 5.7], [-0.786, 6.891, 5.846], [-9.8, 6.891, 5.846], [1.796, 7.247, 5.846], [-7.218, 7.247, 5.846], [-5.739, 4.661, 6.399], [-11.688, 11.432, 6.399], [-4.654, 7.025, 6.165], [-13.667, 7.025, 6.165], [-2.682, 5.23, 6.44], [-8.632, 12.001, 6.44], [-1.295, 3.04, 6.533], [-7.244, 9.811, 6.533], [-2.668, 8.343, 7.215], [-11.682, 8.343, 7.215], [0.328, 4.964, 7.283], [-8.686, 4.964, 7.283], [-4.104, 3.46, 7.873], [-10.054, 10.23, 7.873], [-2.686, 1.252, 7.895], [-8.636, 8.023, 7.895], [0.307, 1.906, 8.243], [-5.643, 8.677, 8.243], [2.285, 6.273, 8.226], [-6.728, 6.273, 8.226], [-4.134, 5.951, 8.548], [-13.148, 5.951, 8.548], [-1.558, 6.375, 8.6], [-10.572, 6.375, 8.6], [-6.443, 3.924, 9.23], [-12.392, 10.694, 9.23], [-1.888, 3.914, 9.218], [-7.838, 10.685, 9.218], [-3.666, 8.21, 9.786], [-12.68, 8.21, 9.786], [-1.084, 8.627, 9.914], [-10.098, 8.627, 9.914], [0.384, 5.937, 10.229], [-8.629, 5.937, 10.229], [-1.565, 1.589, 10.231], [-7.514, 8.36, 10.231], [-5.594, 6.61, 10.554], [-14.608, 6.61, 10.554], [-4.212, 4.385, 10.652], [-10.162, 11.156, 10.652], [0.402, 2.904, 11.222], [-5.567, 9.67, 11.246], [-2.556, 6.25, 11.211], [-11.586, 6.254, 11.216], [2.018, 4.789, 11.834], [-7.03, 4.786, 11.89], [-2.563, 9.329, 11.873], [-11.566, 9.318, 11.878], [-2.536, 3.226, 12.2], [-8.5, 9.973, 12.23], [-0.629, 7.589, 12.239], [-9.657, 7.555, 12.278], [-1.081, 0.538, 12.562], [-7.043, 7.299, 12.57], [-4.43, 7.692, 12.627], [-13.462, 7.716, 12.664], [-0.282, 5.283, 13.278], [-9.343, 5.228, 13.353], [-4.753, 5.234, 13.165], [-10.706, 12.0, 13.21], [-0.598, 2.82, 13.848], [-6.593, 9.52, 13.929], [-3.978, 9.894, 13.963], [-12.972, 9.988, 13.932], [-2.516, 7.308, 14.29], [-11.564, 7.254, 14.301], [-4.417, 2.927, 14.126], [-10.36, 9.627, 14.147], [0.535, 7.97, 14.516], [-8.54, 7.77, 14.621], [1.923, 5.752, 14.671], [-7.034, 5.617, 14.555], [-2.509, 4.302, 15.082], [-8.478, 10.937, 15.196], [-5.394, 7.502, 15.116], [-14.436, 7.65, 15.221], [-0.817, 6.185, 15.817], [-10.048, 6.088, 16.017], [0.508, 3.998, 15.986], [-8.472, 3.942, 16.075], [-5.209, 4.61, 16.051], [-11.267, 11.36, 15.986], [-3.519, 8.894, 16.364], [-12.524, 9.038, 16.343], [-3.977, 2.097, 16.484], [-9.95, 8.821, 16.568], [-1.377, 2.344, 16.476], [-7.249, 8.877, 16.459], [-17.167, 13.741, 18.176], [-11.281, 10.356, 18.781], [-13.478, 13.282, 17.723], [-14.736, 17.286, 18.587], [-5.371, 7.58, 18.411], [-7.516, 10.627, 18.561], [-9.296, 13.41, 17.879], [-14.487, 9.277, 18.642], [-3.337, 10.568, 18.76], [-8.507, 6.824, 18.294], [-15.08, 12.189, 21.074], [-9.226, 9.053, 21.251], [-11.422, 12.63, 21.222], [-13.502, 15.625, 21.399], [-18.724, 12.501, 21.229], [-5.653, 9.206, 21.374], [-7.847, 12.598, 21.304], [-12.896, 9.056, 21.531], [-17.008, 15.696, 21.308], [-7.261, 5.845, 21.394], [-16.762, 13.738, 24.134], [-11.083, 10.352, 24.134], [-13.157, 13.738, 24.134], [-15.23, 17.123, 24.134], [-5.404, 6.967, 24.134], [-7.478, 10.352, 24.134], [-9.552, 13.738, 24.134], [-14.689, 10.352, 24.134], [-3.872, 10.352, 24.134], [-9.01, 6.967, 24.134], [-14.869, 12.609, 26.976], [-9.19, 9.224, 26.976], [-11.264, 12.609, 26.976], [-13.337, 15.995, 26.976], [-18.475, 12.609, 26.976], [-5.585, 9.224, 26.976], [-7.658, 12.609, 26.976], [-12.796, 9.224, 26.976], [-16.943, 15.995, 26.976], [-7.117, 5.838, 26.976]]}, "work_of_adhesion_is_capped": "The calculated work to part is larger than the metal's own work of cohesion, so the work of adhesion is the latter. The work to part is the interface's, and a margin of under about 0.1 J/m² doesn't settle which would break first.", "notes_on_the_results": {"warnings": ["The first layer's atoms have moved sideways against one another by 0.6 Å in rms, so that layer has turned or rearranged under the rest of the film, and the results are for that structure. In PET-MAD this placing takes 2.63 J/m² to part, against a median of 2.63 for all 16."]}, "run_times": ["search of a film's placings with PET-MAD (136 atoms): 122 s on 16 vCPUs (AMD EPYC).", "r²SCAN+rVV10 relaxation of a slab, 5 runs (40 to 136 atoms): 46 to 453 s each on 16 vCPUs (AMD EPYC, Intel Xeon)."]}